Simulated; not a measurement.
{"formula": "MnAu4Zn2", "space_group": "I4/mmm", "property": "magnetic ground state among collinear orders", "method": {"name": "r²SCAN", "program": "dft", "known_error": "On metals of V to Ni other than oxides and halides in our tests, it told rightly whether a magnet has a net moment or is an antiferromagnet in 82 of 96, made strong magnets' net moments 14% too large on average, and gave moments to 13 of 22 that have no magnetic order. Its competing phases and elements may have used any of our builds. Put on one zero, their energies agreed within 0.13 meV per atom in nine of ten, but about one magnetic run in fifty ended in another state."}, "notes": ["The moments are spins alone, and a site's is that within a sphere whose radius is about 0.4 of its atom's shortest bond.", "The values with spin–orbit coupling rest on a further run, with no atom moved and the spins started along c. All the others leave it out.", "Plain r²SCAN's moments in the antiferromagnetic metals that we tested were about right where the measured ones are large, but 1 to 2 μB too high where those are about 2 μB or less. Plain r²SCAN also gives moments, small or large, to many metals that have no magnetic order."], "caution": "Some of these results are doubtful; see the notes after them.", "structure": {"cell": {"a": 5.808, "c": 7.208}, "sites": [["Mn", "2a", 0, 0, 0], ["Au", "8f", 0.25, 0.25, 0.25], ["Zn", "4c", 0, 0.5, 0]], "relaxed_in": "r²SCAN", "starting_structure": "a calculated one from the Alexandria database"}, "values": {"magnetic_order": "antiferromagnetic", "kind_of_order_is_decided_in_this_method": true, "net_moment_μB_per_formula_unit": 0.0, "site_moments_μB": {"Mn": [4.12, -4.12]}, "with_spin_orbit": {"sizes_of_spin_moments_μB": {"Mn": 4.11}}, "without_it_on_the_same_k_points": {"sizes_of_spin_moments_μB": {"Mn": 4.12}}, "list_of_orders": [{"order": "the ground state's order (spins opposed in all of the Mn–Mn pairs at 5.47 Å, none at 5.81 Å and none at 7.24 Å)", "energy_meV_per_magnetic_atom": -129}, {"order": "spins opposed in half of the Mn–Mn pairs at 5.47 Å, all at 5.81 Å and all at 7.24 Å", "energy_meV_per_magnetic_atom": -104}, {"order": "spins opposed in half of the Mn–Mn pairs at 5.47 Å, all at 5.81 Å and none at 7.24 Å", "energy_meV_per_magnetic_atom": -98}, {"order": "spins opposed in half of the Mn–Mn pairs at 5.47 Å, none at 5.81 Å and all at 7.24 Å", "energy_meV_per_magnetic_atom": -64}, {"order": "parallel spins", "energy_meV_per_magnetic_atom": 0}]}, "ground_state": {"method": "r²SCAN", "program": "dft", "energy_above_hull_meV_per_atom": 77}, "notes_on_the_results": {"notes": ["By their coarse meshes of k-points, the list's energies can be several meV off.", "Spins are opposed in all of the Mn–Mn pairs at 5.46 Å and in none at 5.81 Å. The spins form alternating (001) layers, 3.6 Å apart.", "This is the lowest state found from six collinear starts. The list's distances and energies, per Mn, are from rougher runs with fewer k-points, on the structure to which parallel spins first relaxed. With the two compared states relaxed and with the full k-points, this state lies 125 meV per Mn below parallel spins. The list leaves out further states, from −54 up."]}}